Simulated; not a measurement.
{"formula": "AuIrS2", "space_group": "R-3m", "property": "Mössbauer parameters", "of": {"nucleus": "197Au"}, "method": {"name": "r²SCAN", "program": "dft", "known_error": "Those of linear gold(I) were 11 to 38% too small, and those of square-planar gold(III) up to 1.9 mm/s off, most of all where the measured one is near zero."}, "notes": ["Spin–orbit coupling is left out, which can move the gradients at and beside Au and Ir. In our tests it moved some heavy elements' by next to nothing, and Bi's in Bi₂Se₃ by over half.", "The line was fitted to shifts from −1.47 to +2.45 mm/s, so one outside that range may be further off.", "The remaining notes are on the crystal's structure and ground state.", "The gap in r²SCAN is typically 20 to 30% too narrow, by our tests."], "values": {"sites": {"Au": {"isomer_shift_mm_per_s": null, "quadrupole_splitting_mm_per_s": -5.23, "Vzz_1e21_V_per_m2": -49.3, "asymmetry": 0, "Vzz_axis": "along c (towards a neighbouring S)"}}}, "structure": {"cell": {"a": 3.581, "c": 20.761}, "sites": [["Au", "3a", 0, 0, 0], ["Ir", "3b", 0, 0, 0.5], ["S", "6c", 0, 0, 0.1109]], "relaxed_in": "r²SCAN", "starting_structure": "a guess, made by putting other elements into a known structure and scaling its cell"}, "ground_state": {"method": "r²SCAN", "program": "dft", "energy_above_hull_meV_per_atom": 0, "magnetic_order": "none"}, "notes_on_the_results": {"notes": ["The parameters are for atoms at rest. Velocities are for the γ ray of 77.3 keV. The splitting has the sign of eQVzz, for the ground level's tabulated quadrupole moment Q of +547 mb (Stone, IAEA, INDC(NDS)-0833, 2021).", "At Au the isomer shift comes out as +2.71 mm/s.", "By Löwdin's projections in the DFT code, Au's d orbitals hold 9.67 electrons, and dxy + dx²−y² − (dxz + dyz)/2 − dz² is +0.26, with z along the axis of Vzz. These counts move charge from anions to cations, so they compare only between sites with like neighbours, and to about 0.03 electron. A positive imbalance makes Vzz more positive, but uneven p orbitals, which aren't counted, often outweigh it.", "The isomer shift is against a source in Pt, from the density at the nucleus by a straight line that is fitted to the measured shifts of 12 sites. It misses those by nearly a fifth of their range, so the shift isn't given as a value.", "The remaining notes are on the crystal's structure and ground state.", "The crystal's relaxation began in space group P2_1/m with 8 atoms in the primitive cell, and ended within 0.03 Å of the higher symmetry of space group R-3m."]}, "run_times": {"this_property": ["r²SCAN single point with electric field gradients (4 atoms, 578 k-points): 7 s on 4 vCPUs (Intel Xeon).", "r²SCAN single point (4 atoms, 578 k-points): 11 s on 4 vCPUs (Intel Xeon).", "Together these used 72 vCPU-seconds."]}}